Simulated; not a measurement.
{"formula": "Ca2PdAs", "space_group": "P2_1/m", "property": "orbital make-up of the electronic states", "method": {"name": "r²SCAN, with Löwdin's projections of the states", "program": "our DFT code", "known_error": "In our tests on 61 crystals, our DFT code and VASP agreed within 0.05 eV on a centre and 1 point on a share nine times in ten, but another choice of orbitals often changes a share by 10 to 60% of itself, and typically moves a centre by 0.1 eV, or by 0.3 for an early metal's d and 0.7 for a metal's p."}, "notes": ["Our DFT code projects the states on free atoms' orbitals, made orthogonal by Löwdin's method, and our own script averages over energy, so counts and shares are approximate.", "A shell's centre is the mean energy of the middle 80% of its filled states, over all its element's atoms, and its marks are the means around their 10% and 90% points. Its count includes its share of the bonds, so a formally empty shell has one too.", "Energies are from the Fermi level, and states are counted down to −12 eV, or −17 for As 4s and As 4p. A shell may have gaps between its marks, so its centre is a mean and needn't be a level. Weight in a distant band can pull a mark far out, and the centre too.", "Densities of states are of both spins, and are converged to about 5%, except beside narrow peaks and in dips. Those at the Fermi level are averaged over about 0.1 eV, so beside a steep edge they take in its tail.", "The rest of the states lies in shells that aren't named, such as most elements' outer s, or in no orbital, as between the atoms. Most metals' empty p shells aren't projected on, so their neighbours' counts and shares take in part of that weight.", "The empty d shell of Ca is projected on for the shares, and not for the counts.", "The d shell of Ca is wide enough to take in part of the neighbours' states, so its weight at the Fermi level can be too high."], "structure": {"cell": {"a": 5.732, "b": 4.429, "c": 7.997, "beta": 109.26}, "sites": [["Ca", "2e", 0.2014, 0.25, 0.422], ["Ca", "2e", 0.7111, 0.25, 0.933], ["Pd", "2e", 0.1616, 0.25, 0.7834], ["As", "2e", 0.6475, 0.25, 0.2942]], "relaxed_in": "r²SCAN", "starting_structure": "a calculated one from the Alexandria database"}, "values": {"filled_shells": {"Pd 4d": {"electrons_per_atom": 9.6, "centre_eV": -2.75, "lower_mark_eV": -3.8, "upper_mark_eV": -1.5}, "As 4s": {"electrons_per_atom": 1.8, "centre_eV": -10.81, "lower_mark_eV": -11.0, "upper_mark_eV": -7.6}, "As 4p": {"electrons_per_atom": 4.6, "centre_eV": -2.63, "lower_mark_eV": -4.2, "upper_mark_eV": -0.7}}, "states_at_the_fermi_level_per_eV_per_atom": 0.58, "mean_states_per_eV_per_atom_in_ranges_from_the_fermi_level": {"−1.5 to 0 eV": 0.59, "−0.3 to 0 eV": 0.65, "0 to 0.3 eV": 0.42, "0 to 1.5 eV": 0.33}, "shares_at_the_fermi_level_percent": {"Ca 3d": 32, "As 4p": 26, "Pd 4d": 9, "As 4s": 2, "the rest": 32}, "states_at_the_fermi_level_per_eV_per_atom_of_its_element": {"Ca 3d": 0.37, "Pd 4d": 0.2, "As 4s": 0.035, "As 4p": 0.6}}, "ground_state": {"method": "r²SCAN", "program": "our DFT code", "energy_above_hull_meV_per_atom": 136, "magnetic_order": "none"}, "notes_on_the_results": {"notes": ["Within 1.5 eV of the Fermi level the density of states, per eV and atom and averaged over about 0.1 eV, is highest (1.13) at −1.25 eV. It stays above half of that from −1.48 to −1.02 eV. Within 1.5 eV of the Fermi level it is lowest (0.100) at +0.90 eV."]}, "run_times": {"this_property": ["Our DFT code, r²SCAN single point with density of states, 2 runs (8 atoms, 280 k-points, 1,620-point k-mesh for the density of states): 20 to 60 s each on 16 vCPUs.", "Of these, the runs added for the analysis of the shells (methods run: r²SCAN) used 5.3 vCPU-minutes.", "Of these, the runs added for the analysis of the Fermi level (methods run: r²SCAN) used 16 vCPU-minutes.", "A calculation may also rest on runs that weren't added for it."]}}